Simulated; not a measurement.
{"material": "amorphous Ge₂₇Te₃₁S₂₂Se₂₀", "family": "selector and phase-change alloys", "design": {"base": "Ge", "second": "Te", "second_percent": 31, "third": "S", "third_percent": 22, "fourth": "Se", "fourth_percent": 20}, "nominal_atomic_percent": {"Ge": 27.0, "S": 22.0, "Se": 20.0, "Te": 31.0}, "method": "One cell of this glass, which learned potentials quenched from the melt and DFT then relaxed. One cell's values scatter about the glass's. The melts were cooled under a load, which was chosen to bring six trial glasses near their measured densities. So fast a quench leaves more disorder than a real glass has, and the composition may really crystallise or unmix. VASP then calculated the cells in r²SCAN+rVV10 at one k-point, without spin. A cell counts as relaxed if no force is over 0.15 eV/Å. A learned potential proposes how the ions follow a strain or a field, and directions in which it slides are pinned. That can leave one cell's modulus a fifth too high. The moduli are Voigt's averages, an upper bound. Neighbours are counted within 0.4 Å of the sum of their covalent radii but not across four-membered rings, and their means are over the atoms. The mean bond length averages each kind of bond's median. The formation energy is from the elements' crystals and molecules, whose runs had their own cutoff and k-meshes, with no correction. The electrons' responses are plain r²SCAN's. The spectrum is of independent electrons on a finer mesh, with the empty bands raised by HSE06's shift. Tauc's line is fitted where α is 100,000 to 400,000 per cm. The index is at 1550 nm, from that spectrum alone. The index leaves out the defects' absorption, below the Tauc gap or under 0.25 eV in r²SCAN. A nearly gapless cell's index can be a fifth from the others'.", "check_against_measurements": {"summary": "Against measurements on chalcogenide films and glasses, this method's mean error, and its root-mean-square error in a change, were: density 3% low and 4% (32 cases, and 1 with no value); Young's modulus 14% low and 20% (32 cases); index 7% high and 11% (18 cases); dielectric constant κ 4% high and 24% (8 cases, and 2 with no value); Tauc gap 22% low and 29% (27 cases). Over amorphous materials of all sorts, they were 1% high and 2% for 50 bond lengths, and 1% high and 13% for 53 coordination numbers. Between like materials the Tauc gap did no better than predicting no change. There were too few cases to judge dielectric constant κ. No formation energy or thermal conductivity was compared.", "properties": {"density": {"bar": "met", "least_change_taken_as_resolved": "10%"}, "Young's modulus": {"bar": "missed, with an error in a change of 20%, against a bar of 13% and 44% for predicting no change", "least_change_taken_as_resolved": "22%"}, "refractive index": {"bar": "missed, with an error in a change of 11%, against a bar of 3.5% and 22% for predicting no change", "least_change_taken_as_resolved": "13%"}, "mean bond length": {"bar": "missed, with an error in a change of 2.7% among films, against a bar of 2% and 22% for predicting no change", "least_change_taken_as_resolved": "4%"}, "mean coordination number": {"bar": "missed, with an error in a change of 13% (15% among films), against a bar of 10% and 69% for predicting no change", "least_change_taken_as_resolved": "17%"}}, "failed": {"Tauc gap, between like materials": "an error in a change of 29%, against a bar of 9% and 24% for predicting no change"}}, "atoms_in_the_cell": {"Ge": 27, "S": 22, "Se": 20, "Te": 31}, "density_g_per_cm3": 4.275, "youngs_modulus_gpa": 16.31, "mean_coordination": 2.52, "mean_bond_length_angstrom": 2.434, "formation_energy_ev_per_atom": -0.126, "static_dielectric_constant": 9.777, "refractive_index": 2.726, "tauc_gap_ev": 1.34, "bulk_modulus_gpa": 12.943, "shear_modulus_gpa": 6.322, "electronic_dielectric_constant": 7.2, "hse06_gap_between_levels_at_gamma_ev": 1.458, "failures": [], "structure_from_the_learned_potential": {"cubic_cell_side_angstrom": 14.628, "positions_angstrom": {"Ge": [[1.204, 6.441, 1.1], [0.121, 9.177, 13.37], [2.139, 8.588, 3.889], [9.412, 7.008, 13.738], [8.685, 3.661, 13.156], [1.133, 12.001, 5.766], [14.157, 0.148, 5.15], [8.383, 3.462, 7.558], [4.92, 9.905, 11.057], [12.038, 8.441, 12.403], [3.689, 12.962, 12.966], [13.148, 2.613, 2.963], [5.233, 5.04, 7.819], [5.607, 8.951, 2.982], [1.665, 1.896, 4.487], [8.572, 0.203, 0.597], [8.664, 6.524, 2.682], [14.496, 3.402, 14.391], [8.133, 4.636, 9.723], [10.933, 13.581, 9.428], [9.853, 3.234, 1.824], [6.489, 7.881, 9.439], [1.825, 11.794, 11.795], [10.24, 0.607, 11.987], [5.989, 13.9, 3.099], [3.403, 11.838, 2.04], [8.065, 11.132, 4.359]], "S": [[9.527, 3.502, 11.07], [6.312, 9.803, 4.903], [9.478, 1.103, 2.427], [1.019, 0.0, 3.47], [6.653, 4.179, 6.299], [13.405, 1.811, 0.902], [11.499, 4.127, 3.034], [13.964, 5.483, 0.366], [4.02, 7.428, 3.404], [5.364, 7.73, 11.374], [12.836, 8.892, 14.468], [4.226, 12.761, 3.88], [13.611, 12.912, 6.118], [10.556, 3.4, 14.326], [11.075, 6.449, 12.356], [5.473, 7.249, 7.578], [7.675, 5.636, 13.437], [12.32, 1.068, 4.34], [9.124, 13.578, 10.712], [0.741, 1.47, 6.493], [0.32, 11.393, 13.383], [7.142, 7.916, 1.731]], "Se": [[2.038, 8.082, 14.22], [8.679, 6.971, 9.571], [13.439, 3.136, 12.257], [10.507, 6.853, 1.244], [2.957, 13.599, 0.509], [0.312, 9.986, 6.891], [2.555, 9.767, 10.799], [8.617, 9.218, 13.434], [9.942, 10.53, 5.713], [0.459, 3.769, 3.638], [6.281, 10.229, 9.127], [5.006, 10.322, 1.155], [7.83, 4.3, 2.417], [14.069, 8.379, 11.214], [3.953, 0.503, 12.087], [12.368, 0.318, 10.693], [10.343, 3.763, 6.305], [7.63, 13.445, 4.773], [0.369, 7.159, 3.23], [6.93, 13.148, 1.055]], "Te": [[9.493, 10.369, 2.308], [10.247, 13.154, 13.985], [11.77, 2.667, 8.129], [9.643, 10.276, 8.254], [2.547, 8.919, 6.416], [11.49, 11.974, 3.358], [0.566, 13.223, 10.015], [0.85, 2.672, 10.798], [2.43, 2.942, 14.273], [12.421, 13.12, 0.991], [4.172, 2.31, 4.922], [5.877, 11.619, 12.736], [10.215, 14.4, 7.04], [1.955, 6.492, 9.08], [9.099, 6.907, 5.201], [12.098, 11.253, 9.092], [2.756, 4.645, 7.193], [13.622, 4.791, 8.249], [2.65, 12.68, 8.282], [5.647, 4.264, 10.267], [10.278, 10.199, 11.642], [5.688, 0.08, 10.226], [2.233, 4.948, 11.39], [3.9, 0.517, 8.21], [12.137, 7.085, 7.97], [1.188, 10.682, 2.642], [3.342, 4.962, 1.302], [7.81, 0.896, 7.63], [5.277, 1.726, 2.519], [11.835, 7.392, 5.27], [7.077, 1.689, 13.665]]}}, "structure_relaxed_by_dft": {"cubic_cell_side_angstrom": 14.714, "positions_angstrom": {"Ge": [[1.186, 6.541, 1.144], [0.115, 9.244, 13.421], [2.18, 8.675, 3.941], [9.487, 7.025, 13.789], [8.801, 3.681, 13.216], [1.008, 12.036, 5.81], [14.195, 0.185, 5.267], [8.5, 3.481, 7.538], [4.956, 9.936, 11.158], [12.099, 8.517, 12.48], [3.666, 13.059, 13.036], [13.221, 2.62, 3.011], [5.341, 5.133, 7.748], [5.682, 8.994, 2.979], [1.652, 1.941, 4.627], [8.632, 0.255, 0.636], [8.712, 6.552, 2.636], [14.542, 3.501, 14.518], [8.258, 4.638, 9.722], [10.955, 13.67, 9.502], [9.946, 3.272, 1.845], [6.564, 7.899, 9.571], [1.834, 11.872, 11.844], [10.317, 0.647, 12.061], [6.023, 13.955, 3.162], [3.489, 11.865, 1.994], [8.146, 11.232, 4.397]], "S": [[9.631, 3.508, 11.109], [6.42, 9.838, 4.889], [9.557, 1.146, 2.467], [1.038, 0.021, 3.632], [6.771, 4.245, 6.254], [13.499, 1.847, 0.93], [11.595, 4.166, 3.063], [14.002, 5.553, 0.515], [4.064, 7.514, 3.482], [5.332, 7.736, 11.448], [12.914, 8.98, 14.542], [4.264, 12.757, 3.876], [13.623, 13.044, 6.261], [10.658, 3.399, 14.419], [11.192, 6.486, 12.45], [5.581, 7.355, 7.651], [7.758, 5.641, 13.488], [12.367, 1.05, 4.355], [9.16, 13.714, 10.807], [0.649, 1.548, 6.618], [0.302, 11.471, 13.423], [7.079, 7.81, 1.689]], "Se": [[2.021, 8.105, 14.256], [8.749, 6.986, 9.741], [13.466, 3.306, 12.387], [10.563, 6.887, 1.215], [2.982, 13.664, 0.523], [0.197, 10.001, 6.912], [2.586, 9.849, 10.855], [8.67, 9.223, 13.515], [10.023, 10.442, 5.685], [0.434, 3.791, 3.724], [6.47, 10.271, 9.338], [5.124, 10.365, 1.124], [7.898, 4.318, 2.353], [14.129, 8.462, 11.266], [3.983, 0.546, 12.201], [12.43, 0.323, 10.753], [10.455, 3.68, 6.257], [7.635, 13.534, 4.866], [0.401, 7.24, 3.301], [6.986, 13.273, 1.092]], "Te": [[9.549, 10.487, 2.318], [10.341, 13.29, 14.134], [11.805, 2.637, 8.186], [9.781, 10.202, 8.223], [2.478, 8.979, 6.487], [11.538, 12.085, 3.384], [0.591, 13.243, 10.007], [0.766, 2.645, 10.983], [2.408, 3.144, 14.248], [12.507, 13.236, 1.039], [4.184, 2.41, 4.981], [5.84, 11.705, 12.828], [10.213, 14.412, 7.096], [1.929, 6.435, 8.985], [9.221, 6.758, 5.157], [12.109, 11.32, 9.176], [2.886, 4.813, 6.965], [13.638, 4.778, 8.335], [2.656, 12.694, 8.271], [5.732, 4.264, 10.177], [10.301, 10.227, 11.701], [5.607, 0.106, 10.27], [2.282, 4.908, 11.289], [3.824, 0.481, 8.241], [12.14, 7.031, 7.98], [1.279, 10.683, 2.558], [3.277, 5.016, 1.386], [7.857, 0.928, 7.7], [5.288, 1.675, 2.602], [11.914, 7.472, 5.284], [7.164, 1.745, 13.763]]}}, "run_times": ["melt and quench on a learned NEP in LAMMPS, and an anneal on PET-MAD-S 1.6, 6 runs (100 atoms): 1,038 to 1,244 s each on 4 vCPUs (AMD EPYC).", "r²SCAN+rVV10 relaxation in VASP, 6 runs (100 atoms): 604 to 2,771 s each on 16 vCPUs (AMD EPYC).", "r²SCAN response to a field in VASP, 4 runs (100 atoms): 2,696 to 3,938 s each on 16 vCPUs (AMD EPYC).", "r²SCAN+rVV10 force constants in VASP, 4 runs (100 atoms): 595 to 1,125 s each on 16 vCPUs (AMD EPYC).", "r²SCAN+rVV10 elastic constants in VASP, 6 runs (100 atoms): 1,113 to 2,693 s each on 16 vCPUs (AMD EPYC, Intel Xeon).", "HSE06 levels in VASP, 4 runs (100 atoms): 239 to 265 s each on 16 vCPUs (AMD EPYC).", "r²SCAN optical spectrum in VASP, 4 runs (100 atoms): 771 to 1,300 s each on 16 vCPUs (AMD EPYC)."]}